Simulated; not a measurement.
{"material": "Ni₃Sb on 3C-SiC(001)", "family": "contacts to silicon carbide", "design": {"semiconductor": "3C-SiC", "face": "(001)", "contact": "Ni3Sb"}, "name": "Ni₃Sb on 3C-SiC(001)", "semiconductor": "3C-SiC", "semiconductor_face": "(001)", "contact": "Ni3Sb", "contact_structure": "relaxed from COD 1537947", "contact_space_group": "Pmmn", "spin": "none, so any magnetic order is left out", "terminating_element": null, "segregated_element": null, "method": "Periodic cells of alternating semiconductor and contact, each with two interfaces and its own orientation of the contact, which takes the strain. The learned potential PET-MAD chose each cell's endings and arrangement. Our DFT code then relaxed all but the semiconductor's middle in r²SCAN (PAW, 480 eV). A barrier joins r²SCAN's Fermi level to the bulk's HSE06 band edges through the electrostatic potential in that middle, with spin–orbit coupling in the valence edge. It and the interface energy are means of the cell's two interfaces. The interface energy is against the bulk semiconductor and the strained contact, whose strain energy is the learned potential's, at the chemical potentials given, which are in the middle of any range that is left free, and against the pure element for any added atoms. That with no reservoir has each cell at the potentials that favour it least, of those that the two crystals allow. A relaxation has settled once its forces are under 0.12 eV/Å and the next step promises under 0.03 eV, or once they are under 0.35 eV/Å and two steps have gained under 0.03 eV.", "check_against_measurements": {"summary": "This method failed its comparison with measurements on such contacts. Against 8 published barriers of cleanly laid or reacted contacts on bare 6H-SiC, it was 0.39 eV off (root mean square), and 0.18 eV too high on average. Seven more, on oxygen-covered 3C-SiC, were 0.71 eV too low. Over all 15, the difference between two contacts was 0.51 eV off, which is worse than the 0.41 eV of predicting none, and had the right sign in only 12 of 23 pairs that differ by 0.2 eV or more. Most compounds, and interface energies, are unchecked. The calculated gaps are 0.11 to 0.14 eV under the measured ones in Hara's thesis (Kyoto University). So these values are this method's, and aren't known to be a real contact's.", "properties": {}}, "notes": ["every interface is clean and at 0 K; the search lets the outer 3 to 4 Å of each crystal mix, which for a reactive metal can take up most or all of the contact, as that may be only 11 Å thick", "the search is short and can miss the lowest arrangement, and the barriers have no image lowering or band bending", "the k-mesh is shifted to leave out the zone's centre, so states at a band's very edge aren't sampled; a negative barrier means that the Fermi level lies in the band, and its size is rough", "VASP supplied the band edges' small steps from the k-mesh to the true extrema, and the spin–orbit shift"], "electron_barrier_eV": 0.86, "hole_barrier_eV": 1.36, "hse06_band_gap_eV": 2.22, "interface_energy_J_per_m2": 1.01, "interface_energy_with_no_reservoir_J_per_m2": 1.39, "values_are": "means over the cells", "cells_without_a_result": 0, "barrier_standard_error_eV": 0.19, "barrier_standard_error_is": "from the 0.27 eV by which such a contact's cells usually scatter", "chemical_potentials_against_the_elements_eV": {"Si": -0.36, "C": -0.36, "Ni": -0.07, "Sb": -0.2}, "cells": [{"contact_face": "(010)", "contact_strains_percent": [2.5, -2.8], "area_angstrom2": 37.9, "formula": "C36Ni40Sb12Si40", "electron_barrier_eV": 0.97, "hole_barrier_eV": 1.25, "interface_energy_J_per_m2": 0.9, "k_mesh": [4, 4, 1], "largest_force_eV_per_angstrom": 0.074, "relaxation_settled": true, "thickest_mixed_layer_angstrom": 0.0, "contact_atoms": 52, "contact_atoms_over_3.6_angstrom_from_the_semiconductors": 36, "structure_from_the_learned_potential": {"lattice_angstrom": [[6.157, 0.0, 0.0], [0.0, 6.157, 0.0], [-0.04, 3.021, 38.828]], "species": ["Ni", "Ni", "Ni", "Ni", "Sb", "Sb", "Ni", "Ni", "Ni", "Ni", "Ni", "Ni", "Si", "Si", "Si", "Si", "C", "C", "C", "C", "Si", "Si", "Si", "Si", "C", "C", "C", "C", "Si", "Si", "Si", "Si", "C", "C", "C", "C", "Si", "Si", "Si", "Si", "C", "C", "C", "C", "Si", "Si", "Si", "Si", "C", "C", "C", "C", "Si", "Si", "Si", "Si", "C", "C", "C", "C", "Si", "Si", "Si", "Si", "C", "C", "C", "C", "Si", "Si", "Si", "Si", "C", "C", "C", "C", "Si", "Si", "Si", "Si", "C", "C", "C", "C", "Si", "Si", "Si", "Si", "Ni", "Ni", "Ni", "Ni", "Ni", "Ni", "Sb", "Sb", "Ni", "Ni", "Ni", "Ni", "Sb", "Sb", "Ni", "Ni", "Ni", "Ni", "Ni", "Ni", "Sb", "Sb", "Ni", "Ni", "Ni", "Ni", "Ni", "Ni", "Sb", "Sb", "Ni", "Ni", "Ni", "Ni", "Ni", "Ni", "Sb", "Sb", "Ni", "Ni"], "cartesian_positions_angstrom": [[2.86, 1.388, -14.676], [5.938, 4.467, -14.676], [0.168, 1.839, -14.661], [3.247, 4.918, -14.661], [4.381, 2.992, -13.338], [1.302, 6.071, -13.338], [4.785, 0.195, -13.288], [1.707, 3.273, -13.288], [0.119, 1.795, -12.046], [3.198, 4.874, -12.046], [2.97, 1.364, -12.04], [6.048, 4.442, -12.04], [4.624, 1.519, -10.421], [1.545, 4.597, -10.421], [1.539, 1.562, -10.335], [4.618, 4.641, -10.335], [4.605, 3.07, -9.27], [1.526, 6.149, -9.27], [4.629, 0.017, -9.243], [1.551, 3.095, -9.244], [6.153, 3.082, -8.181], [3.074, 0.004, -8.181], [0.004, 6.16, -8.169], [3.083, 3.082, -8.169], [0.001, 1.545, -7.082], [3.08, 4.623, -7.082], [6.154, 4.619, -7.08], [3.075, 1.54, -7.081], [4.617, 1.54, -5.993], [1.539, 4.619, -5.993], [1.539, 1.542, -5.991], [4.617, 4.621, -5.99], [1.538, 0.002, -4.899], [1.54, 3.081, -4.898], [4.618, 0.002, -4.898], [4.617, 3.08, -4.899], [3.079, 3.079, -3.81], [3.079, 0.0, -3.81], [6.157, 3.079, -3.81], [6.157, 0.0, -3.81], [3.079, 4.618, -2.721], [3.079, 1.539, -2.721], [6.157, 4.618, -2.721], [6.157, 1.539, -2.721], [4.618, 1.539, -1.633], [4.618, 4.618, -1.633], [1.539, 1.539, -1.633], [1.539, 4.618, -1.633], [4.618, 3.079, -0.544], [4.618, 0.0, -0.544], [1.539, 3.079, -0.544], [1.539, 0.0, -0.544], [0.0, 0.0, 0.544], [0.0, 3.079, 0.544], [3.079, 0.0, 0.544], [3.079, 3.079, 0.544], [0.0, 1.539, 1.633], [0.0, 4.618, 1.633], [3.079, 1.539, 1.633], [3.079, 4.618, 1.633], [1.539, 4.618, 2.721], [1.539, 1.539, 2.721], [4.618, 4.618, 2.721], [4.618, 1.539, 2.721], [1.539, 0.0, 3.81], [1.539, 3.079, 3.81], [4.618, 0.0, 3.81], [4.618, 3.079, 3.81], [3.078, 3.077, 4.902], [3.08, -0.002, 4.904], [6.158, 3.077, 4.904], [6.157, -0.002, 4.902], [0.003, 4.618, 5.992], [3.081, 1.54, 5.992], [6.155, 1.534, 5.992], [3.076, 4.613, 5.992], [1.54, 1.531, 7.079], [4.619, 4.61, 7.079], [1.54, 4.618, 7.092], [4.618, 1.539, 7.092], [1.528, 3.062, 8.153], [4.606, 6.141, 8.154], [4.63, 3.088, 8.18], [1.551, 0.009, 8.18], [6.139, 6.151, 9.244], [3.061, 3.073, 9.244], [3.105, 6.149, 9.329], [0.026, 3.071, 9.329], [3.271, 1.641, 10.944], [0.193, 4.72, 10.944], [2.83, 4.495, 10.951], [5.908, 1.416, 10.951], [1.358, 2.905, 12.195], [4.436, 5.983, 12.195], [4.715, 3.315, 12.242], [1.637, 0.236, 12.242], [5.866, 1.368, 13.568], [2.787, 4.446, 13.568], [0.165, 4.833, 13.582], [3.244, 1.755, 13.582], [1.29, 2.898, 14.881], [4.369, 5.977, 14.881], [1.664, 0.223, 14.897], [4.743, 3.302, 14.897], [0.155, 4.852, 16.212], [3.234, 1.774, 16.212], [2.794, 4.425, 16.226], [5.873, 1.346, 16.226], [1.671, 0.217, 17.545], [4.75, 3.295, 17.545], [1.281, 2.903, 17.539], [4.36, 5.981, 17.539], [2.797, 4.421, 18.856], [5.875, 1.343, 18.856], [0.152, 4.854, 18.878], [3.231, 1.775, 18.878], [1.278, 2.902, 20.189], [4.357, 5.98, 20.189], [1.67, 0.215, 20.196], [4.748, 3.294, 20.196], [0.148, 4.854, 21.51], [3.227, 1.776, 21.51], [2.798, 4.418, 21.524], [5.877, 1.339, 21.524], [1.675, 0.203, 22.853], [4.753, 3.281, 22.853], [1.275, 2.908, 22.837], [4.354, 5.986, 22.837]]}, "structure_relaxed_in_r2scan": {"lattice_angstrom": [[6.157, 0.0, 0.0], [0.0, 6.157, 0.0], [-0.038, 3.029, 38.757]], "species": ["Ni", "Ni", "Ni", "Ni", "Sb", "Sb", "Ni", "Ni", "Ni", "Ni", "Ni", "Ni", "Si", "Si", "Si", "Si", "C", "C", "C", "C", "Si", "Si", "Si", "Si", "C", "C", "C", "C", "Si", "Si", "Si", "Si", "C", "C", "C", "C", "Si", "Si", "Si", "Si", "C", "C", "C", "C", "Si", "Si", "Si", "Si", "C", "C", "C", "C", "Si", "Si", "Si", "Si", "C", "C", "C", "C", "Si", "Si", "Si", "Si", "C", "C", "C", "C", "Si", "Si", "Si", "Si", "C", "C", "C", "C", "Si", "Si", "Si", "Si", "C", "C", "C", "C", "Si", "Si", "Si", "Si", "Ni", "Ni", "Ni", "Ni", "Ni", "Ni", "Sb", "Sb", "Ni", "Ni", "Ni", "Ni", "Sb", "Sb", "Ni", "Ni", "Ni", "Ni", "Ni", "Ni", "Sb", "Sb", "Ni", "Ni", "Ni", "Ni", "Ni", "Ni", "Sb", "Sb", "Ni", "Ni", "Ni", "Ni", "Ni", "Ni", "Sb", "Sb", "Ni", "Ni"], "cartesian_positions_angstrom": [[2.88, 1.379, -14.665], [5.959, 4.458, -14.665], [0.138, 1.826, -14.635], [3.217, 4.905, -14.635], [4.363, 3.009, -13.295], [1.285, 6.087, -13.295], [4.778, 0.164, -13.299], [1.699, 3.243, -13.299], [0.096, 1.807, -12.056], [3.174, 4.885, -12.056], [2.988, 1.352, -12.049], [6.067, 4.43, -12.049], [4.621, 1.526, -10.4], [1.543, 4.604, -10.401], [1.541, 1.555, -10.333], [4.619, 4.634, -10.333], [4.606, 3.072, -9.278], [1.527, 6.151, -9.279], [4.632, 0.012, -9.26], [1.553, 3.091, -9.26], [6.155, 3.081, -8.186], [3.076, 0.003, -8.187], [0.004, 6.159, -8.171], [3.083, 3.08, -8.171], [0.003, 1.544, -7.089], [3.081, 4.623, -7.089], [6.155, 4.617, -7.088], [3.077, 1.538, -7.088], [4.618, 1.54, -5.995], [1.54, 4.618, -5.995], [1.54, 1.542, -5.994], [4.618, 4.62, -5.993], [1.539, 0.001, -4.904], [1.54, 3.08, -4.902], [4.619, 0.001, -4.903], [4.617, 3.079, -4.904], [3.079, 3.079, -3.81], [3.079, 0.0, -3.81], [6.157, 3.079, -3.81], [6.157, 0.0, -3.81], [3.079, 4.618, -2.721], [3.079, 1.539, -2.721], [6.157, 4.618, -2.721], [6.157, 1.539, -2.721], [4.618, 1.539, -1.633], [4.618, 4.618, -1.633], [1.539, 1.539, -1.633], [1.539, 4.618, -1.633], [4.618, 3.079, -0.544], [4.618, 0.0, -0.544], [1.539, 3.079, -0.544], [1.539, 0.0, -0.544], [0.0, 0.0, 0.544], [0.0, 3.079, 0.544], [3.079, 0.0, 0.544], [3.079, 3.079, 0.544], [0.0, 1.539, 1.633], [0.0, 4.618, 1.633], [3.079, 1.539, 1.633], [3.079, 4.618, 1.633], [1.539, 4.618, 2.721], [1.539, 1.539, 2.721], [4.618, 4.618, 2.721], [4.618, 1.539, 2.721], [1.539, 0.0, 3.81], [1.539, 3.079, 3.81], [4.618, 0.0, 3.81], [4.618, 3.079, 3.81], [3.078, 3.078, 4.902], [3.079, -0.001, 4.904], [6.158, 3.078, 4.904], [6.156, -0.001, 4.902], [0.003, 4.619, 5.998], [3.081, 1.54, 5.998], [6.154, 1.536, 5.999], [3.075, 4.614, 5.999], [1.539, 1.534, 7.083], [4.618, 4.612, 7.083], [1.538, 4.619, 7.098], [4.617, 1.541, 7.098], [1.53, 3.063, 8.174], [4.609, 6.142, 8.174], [4.626, 3.089, 8.192], [1.548, 0.01, 8.191], [6.144, 6.153, 9.25], [3.065, 3.075, 9.25], [3.094, 6.152, 9.314], [0.015, 3.073, 9.315], [3.271, 1.625, 10.967], [0.193, 4.703, 10.967], [2.818, 4.521, 10.975], [5.897, 1.442, 10.975], [1.383, 2.915, 12.223], [4.462, 5.994, 12.223], [4.693, 3.328, 12.219], [1.615, 0.249, 12.219], [5.878, 1.398, 13.561], [2.799, 4.477, 13.561], [0.167, 4.81, 13.591], [3.245, 1.731, 13.591], [1.306, 2.898, 14.859], [4.385, 5.976, 14.859], [1.63, 0.208, 14.883], [4.709, 3.287, 14.883], [0.15, 4.835, 16.186], [3.229, 1.757, 16.186], [2.806, 4.444, 16.222], [5.884, 1.365, 16.222], [1.67, 0.218, 17.525], [4.749, 3.296, 17.525], [1.305, 2.922, 17.518], [4.383, 6.0, 17.518], [2.81, 4.431, 18.826], [5.888, 1.352, 18.826], [0.144, 4.843, 18.867], [3.222, 1.764, 18.867], [1.278, 2.903, 20.166], [4.357, 5.982, 20.166], [1.652, 0.192, 20.175], [4.731, 3.27, 20.175], [0.132, 4.847, 21.47], [3.21, 1.768, 21.47], [2.817, 4.424, 21.504], [5.896, 1.346, 21.504], [1.678, 0.192, 22.829], [4.756, 3.27, 22.829], [1.288, 2.943, 22.806], [4.367, 6.021, 22.806]]}}, {"contact_face": "(111)", "contact_strains_percent": [1.8, -1.1], "area_angstrom2": 37.9, "formula": "C36Ni32Sb10Si41", "electron_barrier_eV": 0.76, "hole_barrier_eV": 1.46, "interface_energy_J_per_m2": 1.12, "rough_electron_barriers_at_the_semiconductors_upper_and_lower_faces_from_the_field_in_its_middle_eV": [0.71, 0.81], "k_mesh": [6, 4, 1], "largest_force_eV_per_angstrom": 0.054, "relaxation_settled": true, "thickest_mixed_layer_angstrom": 0.7, "contact_atoms": 42, "contact_atoms_over_3.6_angstrom_from_the_semiconductors": 26, "structure_from_the_learned_potential": {"lattice_angstrom": [[-6.157, 0.0, 0.0], [-3.079, -6.157, 0.0], [0.207, -0.232, 36.2]], "species": ["Ni", "Ni", "Sb", "Ni", "Sb", "Ni", "Ni", "Ni", "Ni", "Ni", "Si", "Si", "Si", "Si", "C", "C", "C", "C", "Si", "Si", "Si", "Si", "C", "C", "C", "C", "Si", "Si", "Si", "Si", "C", "C", "C", "C", "Si", "Si", "Si", "Si", "C", "C", "C", "C", "Si", "Si", "Si", "Si", "C", "C", "C", "C", "Si", "Si", "Si", "Si", "C", "C", "C", "C", "Si", "Si", "Si", "Si", "C", "C", "C", "C", "Si", "Si", "Si", "Si", "C", "C", "C", "C", "Si", "Si", "Si", "Si", "C", "C", "C", "C", "Si", "Si", "Si", "Si", "Ni", "Ni", "Ni", "Ni", "Si", "Ni", "Sb", "Ni", "Sb", "Ni", "Ni", "Sb", "Ni", "Ni", "Ni", "Ni", "Sb", "Ni", "Ni", "Sb", "Ni", "Ni", "Ni", "Ni", "Sb", "Ni", "Ni", "Sb", "Ni", "Ni", "Ni", "Ni", "Sb"], "cartesian_positions_angstrom": [[-3.09, -5.114, -14.677], [-6.097, -5.017, -14.436], [-1.614, -3.216, -13.886], [-4.61, -3.111, -13.539], [-4.448, -6.097, -12.862], [-4.734, -0.09, -12.521], [-2.971, -1.766, -12.066], [-6.164, -4.417, -12.021], [-3.053, -4.259, -11.996], [-6.276, -1.957, -12.008], [-4.607, -1.533, -10.468], [-7.68, -4.618, -10.373], [-4.632, -4.541, -10.359], [-1.562, -1.598, -10.328], [-4.617, -6.15, -9.302], [-4.618, -0.013, -9.285], [-4.617, -3.037, -9.243], [-7.699, -3.094, -9.206], [-3.081, -0.0, -8.193], [-6.155, -0.001, -8.194], [-6.151, -3.069, -8.157], [-3.086, -3.071, -8.153], [-6.153, -4.622, -7.086], [-3.084, -4.624, -7.085], [-3.077, -1.527, -7.078], [-6.159, -1.527, -7.079], [-7.697, -4.619, -5.996], [-4.618, -4.622, -5.991], [-1.539, -1.533, -5.989], [-4.618, -1.531, -5.99], [-4.618, -3.077, -4.902], [-1.54, -3.078, -4.902], [-1.54, 0.002, -4.895], [-4.618, 0.004, -4.897], [-3.079, -6.157, -3.81], [-6.157, -6.157, -3.81], [-6.157, -3.079, -3.81], [-3.079, -3.079, -3.81], [-3.079, -4.618, -2.721], [-6.157, -4.618, -2.721], [-6.157, -1.539, -2.721], [-3.079, -1.539, -2.721], [-4.618, -1.539, -1.633], [-1.539, -1.539, -1.633], [-4.618, -4.618, -1.633], [-7.696, -4.618, -1.633], [-4.618, 0.0, -0.544], [-1.539, 0.0, -0.544], [-4.618, -3.079, -0.544], [-1.539, -3.079, -0.544], [-3.079, -3.079, 0.544], [-6.157, -3.079, 0.544], [0.0, 0.0, 0.544], [-3.079, 0.0, 0.544], [-3.079, -1.539, 1.633], [-6.157, -1.539, 1.633], [-3.079, -4.618, 1.633], [-6.157, -4.618, 1.633], [-7.696, -4.618, 2.721], [-4.618, -4.618, 2.721], [-4.618, -1.539, 2.721], [-1.539, -1.539, 2.721], [-1.539, -3.079, 3.81], [-4.618, -3.079, 3.81], [-4.618, 0.0, 3.81], [-1.539, 0.0, 3.81], [-6.157, -6.164, 4.906], [-3.078, -6.161, 4.906], [-3.08, -3.077, 4.896], [-6.155, -3.077, 4.89], [-6.154, -4.608, 5.975], [-3.083, -4.609, 5.986], [-6.154, -1.554, 5.997], [-3.08, -1.554, 6.007], [-7.689, -4.593, 7.055], [-4.627, -4.605, 7.076], [-1.531, -1.56, 7.094], [-4.624, -1.569, 7.105], [-7.692, -6.137, 8.106], [-4.622, -6.155, 8.133], [-7.688, -3.091, 8.202], [-4.631, -3.106, 8.235], [-3.07, -5.985, 9.185], [-3.094, -0.003, 9.215], [-3.051, -3.168, 9.347], [-6.196, -3.191, 9.391], [-5.594, -1.328, 10.695], [-3.213, -1.489, 10.871], [-6.062, -4.936, 11.042], [-3.025, -4.759, 11.084], [-1.323, -0.521, 11.368], [-7.383, -2.851, 11.671], [-4.685, -3.075, 12.219], [-4.709, -5.492, 13.18], [-7.493, -5.841, 13.003], [-2.765, -3.898, 13.594], [-6.29, -3.739, 13.993], [-1.641, -1.739, 14.202], [-4.335, -1.854, 14.5], [0.027, 0.0, 14.937], [-6.014, -5.975, 15.291], [-7.828, -4.231, 15.774], [-4.361, -4.086, 15.804], [-6.272, -2.333, 16.189], [-2.791, -2.127, 16.566], [-4.7, -0.426, 17.001], [-1.23, -0.222, 17.218], [-6.189, -4.651, 17.57], [-2.782, -4.437, 17.937], [-4.657, -2.717, 18.25], [-7.361, -2.523, 18.522], [-3.117, -0.826, 18.95], [-5.765, -0.625, 19.329], [-4.596, -5.062, 19.586], [-7.342, -4.857, 19.787], [-3.055, -3.132, 20.229], [-5.796, -2.974, 20.515], [-1.524, -1.206, 20.969], [-4.243, -1.163, 21.316]]}, "structure_relaxed_in_r2scan": {"lattice_angstrom": [[-6.157, 0.0, 0.0], [-3.079, -6.157, 0.0], [0.237, -0.199, 36.184]], "species": ["Ni", "Ni", "Sb", "Ni", "Sb", "Ni", "Ni", "Ni", "Ni", "Ni", "Si", "Si", "Si", "Si", "C", "C", "C", "C", "Si", "Si", "Si", "Si", "C", "C", "C", "C", "Si", "Si", "Si", "Si", "C", "C", "C", "C", "Si", "Si", "Si", "Si", "C", "C", "C", "C", "Si", "Si", "Si", "Si", "C", "C", "C", "C", "Si", "Si", "Si", "Si", "C", "C", "C", "C", "Si", "Si", "Si", "Si", "C", "C", "C", "C", "Si", "Si", "Si", "Si", "C", "C", "C", "C", "Si", "Si", "Si", "Si", "C", "C", "C", "C", "Si", "Si", "Si", "Si", "Ni", "Ni", "Ni", "Ni", "Si", "Ni", "Sb", "Ni", "Sb", "Ni", "Ni", "Sb", "Ni", "Ni", "Ni", "Ni", "Sb", "Ni", "Ni", "Sb", "Ni", "Ni", "Ni", "Ni", "Sb", "Ni", "Ni", "Sb", "Ni", "Ni", "Ni", "Ni", "Sb"], "cartesian_positions_angstrom": [[-3.056, -5.127, -14.67], [-6.186, -5.041, -14.411], [-1.644, -3.19, -13.884], [-4.587, -3.125, -13.52], [-4.466, -6.083, -12.886], [-4.71, -0.198, -12.557], [-2.938, -1.79, -12.05], [-6.2, -4.442, -12.015], [-2.998, -4.308, -12.022], [-6.315, -1.973, -12.004], [-4.604, -1.528, -10.459], [-7.68, -4.607, -10.345], [-4.623, -4.552, -10.372], [-1.564, -1.586, -10.297], [-4.613, -6.143, -9.3], [-4.618, -0.009, -9.289], [-4.614, -3.041, -9.258], [-7.7, -3.092, -9.2], [-3.08, 0.001, -8.193], [-6.152, 0.002, -8.193], [-6.146, -3.067, -8.156], [-3.089, -3.071, -8.151], [-6.151, -4.621, -7.089], [-3.084, -4.623, -7.085], [-3.077, -1.526, -7.08], [-6.156, -1.526, -7.081], [-7.696, -4.618, -5.996], [-4.618, -4.623, -5.99], [-1.538, -1.533, -5.99], [-4.617, -1.53, -5.99], [-4.618, -3.077, -4.904], [-1.539, -3.078, -4.905], [-1.539, 0.001, -4.896], [-4.618, 0.004, -4.899], [-3.079, -6.157, -3.81], [-6.157, -6.157, -3.81], [-6.157, -3.079, -3.81], [-3.079, -3.079, -3.81], [-3.079, -4.618, -2.721], [-6.157, -4.618, -2.721], [-6.157, -1.539, -2.721], [-3.079, -1.539, -2.721], [-4.618, -1.539, -1.633], [-1.539, -1.539, -1.633], [-4.618, -4.618, -1.633], [-7.696, -4.618, -1.633], [-4.618, 0.0, -0.544], [-1.539, 0.0, -0.544], [-4.618, -3.079, -0.544], [-1.539, -3.079, -0.544], [-3.079, -3.079, 0.544], [-6.157, -3.079, 0.544], [0.0, 0.0, 0.544], [-3.079, 0.0, 0.544], [-3.079, -1.539, 1.633], [-6.157, -1.539, 1.633], [-3.079, -4.618, 1.633], [-6.157, -4.618, 1.633], [-7.696, -4.618, 2.721], [-4.618, -4.618, 2.721], [-4.618, -1.539, 2.721], [-1.539, -1.539, 2.721], [-1.539, -3.079, 3.81], [-4.618, -3.079, 3.81], [-4.618, 0.0, 3.81], [-1.539, 0.0, 3.81], [-6.157, -6.166, 4.907], [-3.078, -6.161, 4.907], [-3.08, -3.076, 4.9], [-6.156, -3.075, 4.892], [-6.154, -4.61, 5.975], [-3.083, -4.609, 5.99], [-6.155, -1.552, 6.0], [-3.078, -1.554, 6.013], [-7.687, -4.594, 7.055], [-4.629, -4.606, 7.076], [-1.528, -1.562, 7.103], [-4.628, -1.566, 7.108], [-7.694, -6.136, 8.113], [-4.621, -6.154, 8.145], [-7.681, -3.098, 8.208], [-4.627, -3.103, 8.235], [-3.072, -5.968, 9.191], [-3.095, -0.003, 9.215], [-3.049, -3.17, 9.342], [-6.186, -3.206, 9.393], [-5.587, -1.318, 10.709], [-3.204, -1.499, 10.878], [-6.039, -4.955, 11.06], [-3.036, -4.76, 11.106], [-1.319, -0.534, 11.405], [-7.36, -2.866, 11.645], [-4.692, -3.082, 12.214], [-4.701, -5.474, 13.194], [-7.518, -5.817, 12.967], [-2.766, -3.85, 13.592], [-6.317, -3.724, 13.982], [-1.659, -1.716, 14.216], [-4.369, -1.866, 14.478], [0.054, -0.013, 14.93], [-6.077, -5.984, 15.271], [-7.828, -4.222, 15.773], [-4.365, -4.11, 15.758], [-6.267, -2.362, 16.173], [-2.819, -2.148, 16.567], [-4.724, -0.424, 16.991], [-1.244, -0.25, 17.187], [-6.156, -4.669, 17.522], [-2.813, -4.433, 17.928], [-4.657, -2.7, 18.252], [-7.35, -2.532, 18.501], [-3.099, -0.801, 18.902], [-5.778, -0.593, 19.312], [-4.605, -5.034, 19.601], [-7.325, -4.854, 19.735], [-3.03, -3.102, 20.193], [-5.814, -2.951, 20.51], [-1.499, -1.145, 20.943], [-4.233, -1.154, 21.25]]}}], "notes_on_the_results": {"notes": ["the search could add or remove atoms at the chemical potentials given, as if from a reservoir, and the interface energy includes what that gained; had the two crystals been their only source, with pure elements left over, the same cells would give 1.39 J/m², or less if those elements reacted in turn"]}, "run_times": ["structure search with the learned potential PET-MAD, 2 runs (119 to 128 atoms): 442 to 632 s each on 16 vCPUs (AMD EPYC, Intel Xeon).", "r²SCAN relaxation in our DFT code, 2 runs (119 to 128 atoms): 52 to 62 s each on 16 vCPUs (AMD EPYC, Intel Xeon).", "r²SCAN single point in our DFT code (128 atoms): 581 s on 16 vCPUs (AMD EPYC).", "r²SCAN single point in our DFT code (119 atoms): 194 s on 16 vCPUs (Intel Xeon)."]}